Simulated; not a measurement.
{"formula": "CoTa2F12", "space_group": "P-1", "property": "electronic permittivity and Born charges", "method": {"name": "HSE06 perturbation theory, with the ions held, on the structure from r²SCAN+U+rVV10 (U = 2.3 eV on Co), in its magnetic order", "program": "dft", "known_error": "In our tests of HSE06 on 15 magnetic insulators, beside four in which it gave no value or didn't finish, the electronic permittivity was typically 6% from the measured one, and no crystal's mean error was much over 10%, except in two compounds of Eu, whose values were 20 and 51% too high, but no tested crystal was made of layers or chains."}, "notes": ["The indices and the reflectance, at normal incidence, hold well below the gap and above the vibrations, and the polarisability is by Clausius and Mossotti's relation. A single permittivity is a mean over directions, and the single index and the reflectance follow from the mean electronic permittivity. The principal indices are listed lowest first, and the birefringence is their spread.", "Tensors have x along a and y in the plane of a and b, and a Born tensor is that of the atom at its site's listed position, with a row for each direction of the field. An element's sites are numbered in the structure's order.", "The structure's stability wasn't tested in HSE06.", "The values leave out spin–orbit coupling.", "The remaining notes are on the crystal's structure and ground state.", "In our tests on five chlorides and bromides, the gap in r²SCAN with a U was up to 1.5 eV too narrow. We have tested no fluoride, whose gap may be several eV too narrow.", "r²SCAN+U+rVV10 can choose the wrong magnetic order, or give one to a crystal that really has none."], "caution": "The crystal's structure or ground state is in some doubt; see the notes after the results.", "values": {"electronic_permittivity": 2.27, "refractive_index": 1.51, "principal_refractive_indices": [1.501, 1.507, 1.508], "birefringence": 0.008, "reflectance_below_the_gap": 0.041, "electronic_polarisability_Å3_per_formula_unit": 13.9, "electronic_permittivity_tensor": [[2.27, 0, 0.01], [0, 2.27, 0.01], [0.01, 0.01, 2.26]], "born_charges_e": [{"site": "Co", "mean": 2.42, "tensor": [[2.37, -0.09, -0.23], [0.04, 2.6, -0.07], [0.27, -0.06, 2.3]]}, {"site": "Ta", "mean": 5.26, "tensor": [[5.32, 0.03, 0.23], [-0.09, 5.17, 0.09], [-0.14, 0.09, 5.3]]}, {"site": "F1", "mean": -0.99, "tensor": [[-0.87, 0.18, -0.53], [0.19, -0.65, 0.3], [-0.54, 0.31, -1.47]]}, {"site": "F2", "mean": -1.19, "tensor": [[-0.76, 0.23, 0.2], [0.24, -1.66, -0.82], [0.19, -0.74, -1.14]]}, {"site": "F3", "mean": -1.19, "tensor": [[-1.59, -0.65, 0.56], [-0.62, -1.0, 0.4], [0.48, 0.34, -0.98]]}, {"site": "F4", "mean": -1.17, "tensor": [[-1.17, 0.42, -0.62], [0.38, -0.92, 0.46], [-0.55, 0.46, -1.42]]}, {"site": "F5", "mean": -0.95, "tensor": [[-1.35, -0.55, 0.04], [-0.56, -0.97, 0.01], [0.12, 0.08, -0.54]]}, {"site": "F6", "mean": -0.98, "tensor": [[-0.77, 0.39, 0.23], [0.43, -1.28, -0.42], [0.3, -0.5, -0.9]]}]}, "structure": {"cell": {"a": 4.928, "b": 5.356, "c": 8.701, "alpha": 74.64, "beta": 90.34, "gamma": 63.88}, "sites": [["Co", "1a", 0, 0, 0], ["Ta", "2i", 0.2627, 0.5161, 0.7289], ["F", "2i", 0.0299, 0.263, 0.4502], ["F", "2i", 0.0078, 0.7377, 0.8673], ["F", "2i", 0.0664, 0.2644, 0.8028], ["F", "2i", 0.4536, 0.7413, 0.0673], ["F", "2i", 0.4541, 0.7503, 0.7096], ["F", "2i", 0.463, 0.7359, 0.3708]], "relaxed_in": "r²SCAN+U+rVV10 (U = 2.3 eV on Co)", "starting_structure": "a guess, made by putting other elements into another crystal's structure, and relaxing or resizing it with learned potentials"}, "ground_state": {"method": "r²SCAN+U+rVV10", "program": "dft", "energy_above_hull_meV_per_atom": 0, "magnetic_order": "ferromagnetic", "kind_of_order_is_decided_in_this_method": false}, "notes_on_the_results": {"notes": ["Light that passes straight through the layers has indices of 1.504 and 1.508, which differ by 0.004.", "The remaining notes are on the crystal's structure and ground state.", "The magnetic order is undecided, since the lowest states are too close to rank with confidence."]}, "run_times": {"this_property": ["HSE06 single point (15 atoms, 18 k-points, spin-polarised): 2.8 min on 16 vCPUs (AMD EPYC).", "HSE06 DFPT permittivity and Born charges with their ground state (15 atoms, 18 k-points, further k-points of its own for the field's response, spin-polarised): 4.0 min on 16 vCPUs (AMD EPYC).", "Together these used 1.8 vCPU-hours."]}}